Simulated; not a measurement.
{"formula": "Ti17Al12", "space_group": "I-43m", "property": "relaxed structure and formation energy", "method": {"name": "r²SCAN", "program": "dft", "known_error": "On alloys and other crystals with few anions or none in our tests, it missed measured formation enthalpies by 0.05 eV per atom and volumes by 1.5% on average. Its competing phases and elements may have used any of our builds. Put on one zero, their energies agreed within 0.13 meV per atom in nine of ten, but about one magnetic run in fifty ended in another state."}, "notes": ["A learned potential took the relaxation's first steps, and DFT finished it. No distortion of lower symmetry was looked for, except any that an order of spins or orbitals brings, so the crystal may be unstable against one.", "The hull is built from a list of measured and predicted phases of these elements, in the same method. Most of those were relaxed by a learned potential and then loosely by DFT, which in a few left the potential's cell as it was.", "In our tests the cohesive energies of 22 transition metals missed by 0.4 eV per atom on average, and a compound carries its elements' errors in proportion.", "The states at the Fermi level are averaged over about 0.1 eV.", "A label such as Ti1 counts that element's sites, in the structure's order.", "The formation energy is relative to ω-Ti (lower in r²SCAN than its usual form) and fcc Al.", "Our list of phases has no other structure of this formula, so none was compared.", "r²SCAN can give a metal moments that are too large, or that the real one lacks, and can choose the wrong order."], "values": {"formation_energy_eV_per_atom": -0.369, "energy_above_hull_meV_per_atom": 23, "cohesive_energy_eV_per_atom": 4.6, "band_gap_eV": 0.0, "states_at_fermi_level_per_eV_per_atom": 0.48, "unenhanced_sommerfeld_coefficient_mJ_per_K2_per_mol_of_atoms": 1.14, "density_g_per_cm3": 3.92, "volume_Å3_per_atom": 16.6, "magnetic_order": "antiferromagnetic", "kind_of_order_is_decided_in_this_method": true, "net_moment_μB_per_formula_unit": 0.0, "dimensions_of_bonding": 3, "is_polar": false, "nearest_neighbours_Å": {"Al–Al": 2.57, "Ti–Al": 2.69, "Ti–Ti": 2.78}, "neighbours": {"Ti1": "4 Ti at 3.03 Å and 12 Al at 3.07 Å", "Ti2": "7 Ti (3 at 2.78, 1 at 3.03 and 3 at 3.40 Å) and 9 Al (6 at 2.98 and 3 at 3.25 Å)", "Ti3": "5 Al (1 at 2.69, 2 at 2.82 and 2 at 2.86 Å) and 8 Ti (7 at 2.78 to 3.01 and 1 at 3.40 Å)", "Al": "3 Al (1 at 2.57 and 2 at 2.66 Å) and 9 Ti at 2.69 to 3.25 Å [distorted icosahedron]"}, "lowest_mixture_of_other_formulas": [{"formula": "TiAl", "space_group": "P4/mmm", "share_of_atoms": 0.655, "formation_energy_eV_per_atom": -0.444, "structure_is_from": "the Materials Project"}, {"formula": "Ti3Al", "space_group": "P6_3/mmc", "share_of_atoms": 0.345, "formation_energy_eV_per_atom": -0.296, "structure_is_from": "the Materials Project"}], "energy_above_that_mixture_meV_per_atom": 23}, "structure": {"cell": {"a": 9.875}, "sites": [["Ti", "2a", 0, 0, 0], ["Ti", "8c", 0.1772, 0.1772, 0.1772], ["Ti", "24g", 0.1375, 0.1375, 0.4534], ["Al", "24g", 0.0919, 0.0919, 0.7175]], "relaxed_in": "r²SCAN", "before_relaxation": {"source": "a calculated one from the Open Quantum Materials Database", "space_group": "I-43m", "cell": {"a": 9.859}, "sites": [["Ti", "2a", 0, 0, 0], ["Ti", "8c", 0.1769, 0.1769, 0.1769], ["Ti", "24g", 0.1379, 0.1379, 0.4543], ["Al", "24g", 0.0913, 0.0913, 0.7179]]}}, "run_times": {"relaxation_and_ground_state": ["The learned potential PET-MAD, first guess at the structure, which DFT may not use (29 atoms): 12 s on 4 vCPUs (Intel Xeon).", "r²SCAN single point, 4 runs (29 atoms): from 21 s (3×3×3 k-mesh, spin-polarised) to 44 s (4×4×4 k-mesh, spin-polarised, light settings) on 4 vCPUs, summing to 2.1 min.", "r²SCAN single point, 10 runs (spin-polarised): from 15 s (58 atoms, 32 k-points, light settings) to 53 s (58 atoms, 5×5×5 k-mesh) on 16 vCPUs, summing to 4.7 min.", "r²SCAN relaxation, 2 runs (spin-polarised): 23 s (29 atoms, 5×5×5 k-mesh, 5 steps) and 33 s (58 atoms, 54 k-points, 4 steps) on 16 vCPUs (AMD EPYC).", "r²SCAN single point with band energies (58 atoms, 5×5×5 k-mesh, bands at 19 k-points, spin-polarised): 2.6 min on 16 vCPUs (Intel Xeon).", "Together these used 2.4 vCPU-hours."]}}